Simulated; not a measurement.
{"formula": "YCu6O8Cl", "space_group": "Fm-3m", "property": "band gap", "method": {"name": "HSE06, without phonons or spin–orbit coupling", "program": "dft", "known_error": "In our tests HSE06 and r²SCAN disagreed on which magnets are half-metals, as on Co₂MnSi and Co₂FeSi, and we have no test of one spin's gap against measurement."}, "notes": ["HSE06 exaggerates a metal's splitting of the spins, and can make a half-metal of one that really has no such gap, or no moments.", "The calculation keeps the crystal's symmetry, so it could miss a gap that needs orbitals or charges to order, or atoms to pair.", "The remaining notes are on the crystal's structure and ground state.", "Without a U, r²SCAN can turn an insulating oxide or halide with moments into a metal.", "r²SCAN can give a metal moments that are too large, or that the real one lacks, and can choose the wrong order."], "caution": "The crystal's structure or ground state is in some doubt; see the notes after the results.", "structure": {"cell": {"a": 9.177}, "sites": [["Y", "4a", 0, 0, 0], ["Cu", "24d", 0, 0.25, 0.25], ["Cl", "4b", 0.5, 0.5, 0.5], ["O", "32f", 0.1446, 0.1446, 0.1446]], "relaxed_in": "r²SCAN", "starting_structure": "a calculated one from the Materials Project"}, "values": {"band_gap_eV": 0.0, "gap_of_one_spin_eV": 2.46, "sizes_of_the_largest_moments_within_atomic_spheres_μB": {"Cu": 0.72}}, "ground_state": {"method": "r²SCAN", "program": "dft", "energy_above_hull_meV_per_atom": 0, "band_gap_eV": 0.0, "magnetic_order": "ferrimagnetic"}, "notes_on_the_results": {"notes": ["It is a half-metal in HSE06: the minority spin has a gap of 2.46 eV, with the Fermi level about 0.7 eV above the gap's lower edge.", "In r²SCAN it is a half-metal too.", "The remaining notes are on the crystal's structure and ground state.", "In its magnetic order, a distortion strains the crystal by up to 0.4% and shifts atoms by up to 0.03 Å, which is averaged out in the structure that is given."]}, "run_times": {"this_property": ["HSE06 single point with band energies, 2 runs (16 atoms, 75 k-points, bands at 13 k-points, spin-polarised): 8.0 to 9.0 min each on 16 vCPUs (AMD EPYC).", "PBEsol+U single point, 2 runs (16 atoms, 16 k-points, spin-polarised): 8 s each on 4 vCPUs (AMD EPYC).", "PBEsol+U search for the lowest filling of the orbitals (16 atoms, 16 k-points, spin-polarised, light settings): 11 s on 4 vCPUs (AMD EPYC).", "Together these used 4.6 vCPU-hours."]}}